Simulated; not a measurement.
{"formula": "BaAuInSn2", "space_group": "I4mm", "property": "electric field gradients and quadrupole couplings", "method": {"name": "r²SCAN", "program": "dft", "known_error": "These runs use's own PAW data, which differ from the ground state's."}, "notes": ["The gradients are for atoms at rest. Vzz is the tensor's principal value of largest size. A coupling is the size of eQVzz/h, for the isotope's tabulated quadrupole moment Q (Stone, IAEA, INDC(NDS)-0833, 2021).", "Spin–orbit coupling is left out, which can move the gradients at and beside Au, In and Sn. In our tests it moved some heavy elements' by next to nothing, and Bi's in Bi₂Se₃ by over half."], "caution": "Some of these results are doubtful; see the notes after them.", "values": {"sites": {"Ba": {"Vzz_1e21_V_per_m2": 3.19, "asymmetry": 0.0, "isotope": "137Ba", "quadrupole_coupling_size_MHz": 18.2, "highest_NQR_line_MHz": 9.1}, "Au": {"Vzz_1e21_V_per_m2": -6.2, "asymmetry": 0.0, "Vzz_axis": "along c (towards a neighbouring In)", "isotope": "197Au", "quadrupole_coupling_size_MHz": 82.1, "highest_NQR_line_MHz": 41.0}, "In": {"Vzz_1e21_V_per_m2": -8.79, "asymmetry": 0.0, "isotope": "115In", "quadrupole_coupling_size_MHz": 164, "highest_NQR_line_MHz": 27.4}, "Sn": {"Vzz_1e21_V_per_m2": -14.6, "asymmetry": 0.33}}}, "structure": {"cell": {"a": 4.958, "c": 11.533}, "sites": [["Ba", "2a", 0, 0, 0], ["Au", "2a", 0, 0, 0.3697], ["In", "2a", 0, 0, 0.6045], ["Sn", "4b", 0, 0.5, 0.2542]], "relaxed_in": "r²SCAN", "starting_structure": "a calculated one from the Open Quantum Materials Database"}, "ground_state": {"method": "r²SCAN", "program": "dft", "energy_above_hull_meV_per_atom": 9, "magnetic_order": "none"}, "notes_on_the_results": {"notes": ["At Au, a coarser mesh of k-points changes the gradient by 11%.", "By Löwdin's projections in the DFT code, Au's d orbitals hold 9.62 electrons, and dxy + dx²−y² − (dxz + dyz)/2 − dz² is −0.02, with z along the axis of Vzz. These counts move charge from anions to cations, so they compare only between sites with like neighbours, and to about 0.03 electron. A positive imbalance makes Vzz more positive, but uneven p orbitals, which aren't counted, often outweigh it.", "The gradient at Au is less sure than the known error says. Those of linear gold(I) were 11 to 38% too small, and those of square-planar gold(III) up to 1.9 mm/s off, most of all where the measured one is near zero.", "At Ba, In and Sn, a coarser mesh of k-points may change the gradient by up to a quarter, or by 0.04 × 10²¹ V/m² where it is small.", "The remaining notes are on the crystal's structure and ground state.", "Another structure of this formula, one from Alexandria in space group Imm2, lies 6 meV per atom below the crystal."]}, "run_times": {"this_property": ["r²SCAN single point with electric field gradients (5 atoms, 3,087 k-points): 37 s on 4 vCPUs (Intel Xeon).", "r²SCAN single point with electric field gradients on a coarser k-mesh as a check (5 atoms, 1,600 k-points): 29 s on 4 vCPUs (Intel Xeon).", "r²SCAN single point (5 atoms, 600 k-points): 23 s on 4 vCPUs (AMD EPYC).", "Together these used 5.9 vCPU-minutes."]}}